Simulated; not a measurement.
{"film": "amorphous InGaZnO₄", "defect": "one N in place of an O", "series": "N atoms in place of O in amorphous InGaZnO₄, from site to site", "method": "Plane-wave PAW DFT in our DFT code, at the one k-point (¼, ¼, ¼) and at the film's own fixed lattice. r²SCAN found the structures, with the middle of a smooth cutoff at 330 eV in the searches and then at 540 eV. HSE06, DD-PBE0 and HISS are single points at those structures, at 510 eV. DD-PBE0 has 1/ε∞ = 0.276 of exact exchange, by the film's calculated ε∞, and HISS is a double range-separated hybrid. An even number of electrons was relaxed without spin, and then tested for a lower magnetic state in r²SCAN, but not in the hybrids. \"HSE06, relaxed\" is no single point, but has each structure converged again in HSE06. At each charge DFT relaxed starting structures about the site. Where a first round of those gave a form of the wanted sort, with an even number of electrons, a learned potential proposed more. The lowest form of that sort was taken, which needn't be the lowest in the cell. Where hops were searched, it then settled, step by step, into any lower minimum that it reaches with its charge kept, either over less than 0.2 eV or, if that minimum is no hop away, by a way no higher than its lowest hop. The film wasn't annealed about it. At −1 it's the ion N³⁻ at the chosen O's site, or within 2.5 Å of it. At 0 that N has one hole, and at +1 it's bonded to a neighbouring O, wherever the two then lie. A lone N with two holes, or one that is bonded to several O, wasn't searched. A single hole counts as trapped if two atoms have at least 0.45 of its spin in r²SCAN, by Hirshfeld's moments. r²SCAN tends to spread a hole, and to distort the film too little about it. It may find none where a hybrid would, and the hybrids' single points may bind one too weakly. That, or a missed form, would make the correlation energy U too low. A formation energy has the Fermi level at the same method's conduction edge, counts N from ½N₂ and O from ½O₂ at rest, and has Kumagai and Oba's correction for a charge's images. A level (q/q′) is the Fermi level at which those charges' lowest forms tie. Unless they say otherwise, levels are counted from the same method's conduction edge in the perfect cell, with its atoms at rest, so a positive one is in the band. The valence edge is that cell's highest filled level, and a level under it means that the holes would rather be in the band. Two charges' forms may lie at different places, and what is calculated from both then includes the energy of that move. The edges are from a 2×2×2 mesh through Γ. Electrons that spread over more than a quarter of the atoms are the band's, and give no value. Atoms' charges and spins, lengths and harmonic wavenumbers are r²SCAN's, the last with all but the defect's own atoms held. A free energy adds the ideal gases, those atoms' modes and an O₂'s spin states, less the chosen O's three modes for each O of the film that those atoms include or replace, and no other change in the film's vibrations or edges. To see whether the glass itself had relaxed, each of r²SCAN's forms was undone and relaxed, which can miss a gain. A form one hop away wasn't, and may include one. It's the end of a hop that was recorded, and others may end lower. In, Ga and Zn count as bonded to O, F or N within 2.65, 2.35 and 2.5 Å, and to Cl within 0.35 more. Two anions are bonded within 2.1 Å, or 2.3 with Cl. A metal's count of O leaves out an added O₂. Its bond to O is broken or made if it passes that length by 0.15 Å on both sides. Coordinates are in Å from the middle of the defect's anions, or from the O that has most of a lone hole, as are a form's distances to the chosen site and to other forms. The film's change leaves out any atom that is added or taken out, with its bonds.", "film's_making": "The film is modelled by 8 cubic, periodic and stoichiometric cells of 168 atoms, with no surface and no hydrogen of their own. A learned potential cooled each from a melt, at 10 K/ps from 1,900 to 700 K, at no pressure. r²SCAN relaxed the cells to zero pressure, though a cube keeps a shear stress of about 1 GPa, and aged them: it put a vacancy (neutral, and +2) or a proton at each O, or a hydride beside each metal atom, relaxed, undid that and relaxed again, and kept any form that was over 0.04 eV lower with no O–O or metal–metal bond. A wider search can still find lower ones. A sputtered or ALD film isn't made so, and its structure may differ.", "known_errors": "At 30 sites of ten such defects in three compositions, r²SCAN's search was repeated with up to twice the starts and other random shakes. Of their 55 forms, 51 kept their energy within 0.05 eV. The other four differed by 0.3 to 0.5 eV (20 to 35% of r²SCAN's mean gap), two each way, so a search can miss a lower form. In cells four times as large, relaxed again in r²SCAN at the lower cutoff and with no new search, 55 formation energies moved by 0.13 eV, and 39 levels by 0.12 (root mean squares; both about 9% of that gap). Those of charged added O, of two holes and of two trapped electrons moved by up to 0.5. At the same structures, 16 r²SCAN levels differed in VASP by 0.04 eV, and 47 formation energies by 0.08 (root mean squares; 3 and 6% of that gap). From each method's conduction edge, 27 two-electron levels of added O, and of N, F or Cl in an O's place, lay on average 0.60 eV higher in r²SCAN than in the RPA with G₀W₀'s edge, and 0.42 higher in HSE06 (20 and 14% of G₀W₀'s gap). DD-PBE0's and HISS's differed from the RPA's by 2 and 4% of it (root mean squares).", "lab_check": "No energy or level of this defect in an amorphous film was compared with a measurement, so those and their trends with composition are unchecked. In crystals, the enthalpies of making Zn₃N₂, GaN and InN from their metals' oxides and N₂, with O₂ given off, were compared with measured ones, at 298 K and with r²SCAN's harmonic modes. HSE06's were 8% too low (0.39 eV for each N; a root mean square), which misses our bar of 0.2 eV, DD-PBE0's 8%, r²SCAN's 6% and HISS's 3%. HSE06's changes between metals were off by 22% of the measured changes, within our bar of 50%. In crystalline ZnO, the (0/−1) level's depth under the conduction edge was compared with a measured optical threshold. HSE06's was 45% too shallow (0.95 eV), which misses our bar of 0.3 eV, r²SCAN's 72%, DD-PBE0's 30% and HISS's 27%, though a threshold can overstate a level's depth. There HSE06 puts most of the neutral form's hole on N, as is observed. The level's change between oxides is unchecked. HSE06's gap of amorphous InGaZnO₄ is 21% under measured ones, and DD-PBE0's and HISS's are 8 to 9% over.", "cell": {"atoms": "In24 Ga24 Zn24 O96", "side_Å": 12.92, "film's_density_g/cm³": 5.84}, "site": "cell 8, site 114 (Ga2Zn), an O that was chosen at random, apart from its cell's others", "that_O_in_the_perfect_film": {"its_metals_(and_how_many_O_each_has)": "Ga at 1.83 Å (4 O), Ga at 1.85 Å (4 O), Zn at 1.96 Å (4 O)", "Bader_charge_e": -1.29, "electron's_potential_energy_over_the_mean_at_O_eV": -0.32, "atoms_within_3.5_Å_of_it_xyz": "O 0.00 0.00 0.00; Ga 1.71 0.60 0.23; Ga -1.37 0.87 0.89; Zn -0.77 0.32 -1.78; O -2.12 1.69 -0.66; O 1.72 2.36 -0.39; O 2.86 -0.64 -0.51; O -0.82 1.85 2.26; O -2.20 -0.93 -1.96; O -2.84 -0.06 1.35; O 2.23 1.16 1.92; O 0.64 -3.07 0.59; O -0.33 1.80 -2.87"}, "cell's_gap_eV": {"r²SCAN": 1.45, "HSE06": 2.57, "DD-PBE0": 3.51, "HISS": 3.45, "HSE06, relaxed": 2.63}, "calculated_static_permittivity_in_the_correction": 13.1, "charges": [{"charge": "+1", "starting_structures": "33", "it_is": "N bonded to an O", "bonds": ["O–N at 1.587 Å"], "its_anions": [{"atom": "O", "its_metals_(and_how_many_O_each_has)": "Ga at 1.98 Å (3 O), In at 2.20 Å (6 O)", "Bader_charge_e": -0.89}, {"atom": "N", "its_metals_(and_how_many_O_each_has)": "Ga at 1.87 Å (3 O), Ga at 1.93 Å (3 O), Zn at 1.95 Å (3 O)", "Bader_charge_e": -0.95}], "from_the_chosen_site_Å": 1.42, "film's_change": {"furthest_move": "In by 1.18 Å", "move_over_0.5_Å": "1 In and 1 O", "bonds_broken": "2 In–O and 2 Zn–O", "bonds_made": "1 In–O"}, "atoms_within_3.5_Å_xyz": "O 0.41 0.67 -0.12; N -0.41 -0.67 0.12; Ga 1.30 -0.81 0.85; Ga -1.95 -0.14 1.15; Zn -1.21 -1.06 -1.61; In 0.93 1.32 -2.16; O -1.09 0.58 -2.59; O 1.63 0.07 2.37; O -2.91 0.58 -0.30; O 2.37 -1.88 -0.13; O -1.53 0.78 2.64; O 2.27 -0.27 -2.57; In -2.23 2.21 -1.43", "its_own_atoms'_wavenumbers_cm⁻¹": [803, 646, 592, 418, 289, 230], "formation_energy_eV": {"r²SCAN": 5.77, "HSE06": 5.93, "DD-PBE0": 6.35, "HISS": 6.49, "HSE06, relaxed": 5.94}, "of_which_the_images'_correction_in_r²SCAN_eV": 0.08, "to_add_for_a_free_energy_eV": {"against": "1 bar of N₂ and 0.2 bar of O₂"}}, {"charge": "0", "starting_structures": "6, of which 1 shared their charge with a band, or had no bond to hold it", "its_anions": [{"atom": "N", "its_metals_(and_how_many_O_each_has)": "Ga at 1.87 Å (3 O), Ga at 1.89 Å (3 O), Zn at 1.93 Å (3 O)", "Bader_charge_e": -1.16, "spin": 0.76}], "atoms_with_at_least_0.1_of_the_hole's_spin": [{"atom": "N", "its_metals_(and_how_many_O_each_has)": "Ga at 1.87 Å (3 O), Ga at 1.89 Å (3 O), Zn at 1.93 Å (3 O)", "Bader_charge_e": -1.16, "spin": 0.76, "is_the_defect's_own_atom": true}], "from_the_chosen_site_Å": 0.09, "film's_change": {"furthest_move": "O by 0.13 Å"}, "atoms_within_3.5_Å_xyz": "N 0.00 0.00 0.00; Ga 1.77 0.51 0.31; Ga -1.43 0.80 0.95; Zn -0.76 0.21 -1.76; O -2.18 1.65 -0.60; O 1.70 2.27 -0.33; O 2.93 -0.70 -0.43; O -0.90 1.81 2.33; O -2.26 -0.96 -1.94; O 0.58 -3.08 0.63; O 2.23 1.13 2.00; O -2.93 -0.10 1.41; O -0.40 1.73 -2.83", "formation_energy_eV": {"r²SCAN": 4.44, "HSE06": 4.56, "DD-PBE0": 4.57, "HISS": 4.62, "HSE06, relaxed": 4.56}}, {"charge": "−1", "starting_structures": "20", "it_is": "a nitride ion", "its_anions": [{"atom": "N", "its_metals_(and_how_many_O_each_has)": "Ga at 1.82 Å (3 O), Ga at 1.84 Å (3 O), Zn at 1.90 Å (3 O)", "Bader_charge_e": -1.53}], "from_the_chosen_site_Å": 0.21, "film's_change": {"furthest_move": "Zn by 0.19 Å"}, "atoms_within_3.5_Å_xyz": "N 0.00 0.00 0.00; Ga 1.65 0.74 0.21; Ga -1.32 0.96 0.84; Zn -0.63 0.44 -1.74; O -2.17 1.90 -0.66; O 2.95 -0.42 -0.48; O 0.65 -2.93 0.57; O -2.23 -0.68 -2.05; O 1.75 2.54 -0.42; O -0.92 2.02 2.27; O -2.93 0.23 1.32; O 2.24 1.38 1.89", "its_own_atoms'_wavenumbers_cm⁻¹": [777, 587, 432], "highest_filled_Kohn–Sham_level,_where_it's_over_the_valence_edge_and_lies_at_the_defect,_from_the_conduction_edge_eV": {"r²SCAN": -0.38, "HSE06": -1.25, "DD-PBE0": -2.16, "HISS": -2.01, "HSE06, relaxed": -1.28}, "formation_energy_eV": {"r²SCAN": 4.19, "HSE06": 4.01, "DD-PBE0": 3.64, "HISS": 3.83, "HSE06, relaxed": 3.98}, "of_which_the_images'_correction_in_r²SCAN_eV": 0.12, "to_add_for_a_free_energy_eV": {"against": "1 bar of N₂ and 0.2 bar of O₂", "100 °C": -0.05}}], "between_the_charges'_forms_in_r²SCAN_Å": {"+1 and 0": 1.4, "+1 and −1": 1.6, "0 and −1": 0.3}, "levels_from_the_conduction_edge_eV": {"(+1/−1)": {"r²SCAN": -0.79, "HSE06": -0.96, "DD-PBE0": -1.36, "HISS": -1.33, "HSE06, relaxed": -0.98}, "(+1/0)": {"r²SCAN": -1.32, "HSE06": -1.36, "DD-PBE0": -1.78, "HISS": -1.87, "HSE06, relaxed": -1.38}, "(0/−1)": {"r²SCAN": -0.26, "HSE06": -0.55, "DD-PBE0": -0.93, "HISS": -0.79, "HSE06, relaxed": -0.58}}, "those_levels_over_the_valence_edge_eV": {"(+1/−1)": {"r²SCAN": 0.66, "HSE06": 1.61, "DD-PBE0": 2.16, "HISS": 2.12, "HSE06, relaxed": 1.65}, "(+1/0)": {"r²SCAN": 0.12, "HSE06": 1.21, "DD-PBE0": 1.73, "HISS": 1.58, "HSE06, relaxed": 1.25}, "(0/−1)": {"r²SCAN": 1.19, "HSE06": 2.02, "DD-PBE0": 2.58, "HISS": 2.66, "HSE06, relaxed": 2.05}}, "correlation_energy_U,_the_second_electron's_level_less_the_first's_eV": {"r²SCAN": 1.07, "HSE06": 0.81, "DD-PBE0": 0.85, "HISS": 1.09, "HSE06, relaxed": 0.8}, "stablest_of_these_charges_at_the_conduction_edge,_before_any_hop": {"r²SCAN": "−1", "HSE06": "−1", "DD-PBE0": "−1", "HISS": "−1", "HSE06, relaxed": "−1"}, "those_methods_agree_on_it": true, "formation_energy_of_this_site's_bare_vacancy,_before_any_settling_elsewhere,_by_charge_eV": {"+2": {"r²SCAN": 3.78, "HSE06": 3.96, "DD-PBE0": 4.79, "HISS": 4.95, "HSE06, relaxed": 3.98}, "0": {"r²SCAN": 4.03, "HSE06": 3.9, "DD-PBE0": 3.97, "HISS": 4.35, "HSE06, relaxed": 3.9}}, "energy_of_filling_it_from_½N₂,_with_electrons_at_the_conduction_edge_eV": {"from charge 0 to −1": {"r²SCAN": 0.16, "HSE06": 0.11, "DD-PBE0": -0.33, "HISS": -0.52, "HSE06, relaxed": 0.08}, "from charge +2 to −1": {"r²SCAN": 0.41, "HSE06": 0.05, "DD-PBE0": -1.15, "HISS": -1.12, "HSE06, relaxed": 0.0}}, "note_on_the_runs": "A run of rough relaxations has up to four, with the time of all and the steps of the longest.", "run_times": ["rough r²SCAN relaxations of a search, in our DFT code, 30 runs (168 atoms): 90 to 2,720 s each on 4 vCPUs (AMD EPYC, Intel Xeon).", "relaxations with a learned potential, and not DFT, 2 runs (168 atoms): 6 to 7 s each on one shared H100.", "r²SCAN relaxation and single point, in our DFT code, 3 runs (168 atoms): 284 to 343 s each on 8 vCPUs (AMD EPYC, Intel Xeon).", "single points in HSE06, DD-PBE0, HISS, with the search for lower states, in our DFT code, 3 runs (168 atoms): 42 to 112 s each on one H100.", "HSE06 relaxation and single point, in our DFT code, 3 runs (168 atoms): 26 to 48 s each on one H100.", "r²SCAN force constants by finite differences, in our DFT code, 3 runs (168 atoms): 231 to 522 s each on 8 vCPUs (AMD EPYC, Intel Xeon).", "the molecule N₂ in each method, with its modes, in our DFT code (2 atoms): 578 s on 8 vCPUs (Intel Xeon).", "the molecule O₂ in each method, in our DFT code (2 atoms): 231 s on 8 vCPUs (AMD EPYC).", "rough r²SCAN relaxations of a search, in our DFT code (168 atoms): 45 s on 8 vCPUs (AMD EPYC).", "r²SCAN relaxation and single point, in our DFT code (168 atoms): 18 s on one H100.", "single points in HSE06, DD-PBE0, HISS, with the search for lower states, in our DFT code (168 atoms): 57 s on one H200.", "HSE06 relaxation and single point, in our DFT code (168 atoms): 29 s on one H200.", "single points in r²SCAN, HSE06, DD-PBE0, HISS, with the search for lower states, in our DFT code (168 atoms): 133 s on one H100.", "single points in HSE06, with the search for lower states, in our DFT code (168 atoms): 36 s on one H200."]}